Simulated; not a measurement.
{"formula": "LaAg7Al5", "space_group": "Imm2", "property": "plasma frequency and Fermi velocity", "method": {"name": "r²SCAN", "program": "The DFT code and BoltzTraP2 26.3.1", "known_error": "In our tests on 28 metals, its plasma frequencies missed the measured ones by 13% in the median and were mostly too high, most of all in the magnets Fe and FeSn, at 1.7 and 2.6 times the measured."}, "notes": ["BoltzTraP2 interpolated the bands from 991 irreducible k-points. The sums over the Fermi surface are at 300 K, without spin–orbit coupling. The plasma frequency is Drude's, unscreened. All electrons are taken to have one mean free path λ, which isn't calculated. Correlations that make electrons heavier are left out."], "values": {"plasma_frequency_eV": 3.79, "rms_fermi_velocity_1e5_m_per_s": 5.47, "resistivity_times_mean_free_path_1e-16_ohm_m2": 20.7, "lowest_plasma_frequency_eV": 3.62, "highest_plasma_frequency_eV": 4.05, "resistivity_times_mean_free_path_along_best_axis_1e-16_ohm_m2": 19.2, "resistivity_times_mean_free_path_along_worst_axis_1e-16_ohm_m2": 22.1}, "structure": {"cell": {"a": 5.376, "b": 9.38, "c": 9.26}, "sites": [["La", "2a", 0, 0, 0], ["Ag", "2a", 0, 0, 0.34], ["Ag", "2a", 0, 0, 0.65], ["Ag", "2b", 0, 0.5, 0.2756], ["Ag", "4d", 0, 0.2887, 0.5048], ["Ag", "4d", 0, 0.3473, 0.9945], ["Al", "2b", 0, 0.5, 0.7279], ["Al", "8e", 0.2483, 0.2541, 0.2509]], "relaxed_in": "r²SCAN", "starting_structure": "a calculated one from the Alexandria database"}, "ground_state": {"method": "r²SCAN", "program": "dft", "energy_above_hull_meV_per_atom": 0, "magnetic_order": "none"}, "notes_on_the_results": {"notes": ["The plasma frequency is 4.05 eV along a, 3.68 along b and 3.62 along c, with a root mean square of 3.79. On their own k-mesh, these sums have 0.33 states per eV and atom at the Fermi level.", "The resistivity times λ is 19.2 × 10⁻¹⁶ Ω m² along a, 20.9 along c and 22.1 along b, with a harmonic mean of 20.7."]}, "run_times": {"this_property": ["r²SCAN single point with band energies, 7 runs (13 atoms, 180 k-points): from 15 s (bands at 59 k-points) to 62 s (bands at 991 k-points) on 16 vCPUs (AMD EPYC), summing to 4.4 min.", "BoltzTraP2, band interpolation and Boltzmann transport, 4 runs (13 atoms, 5 bands): from 5 s (59 irreducible k-points) to 10 s (991 irreducible k-points) on 4 vCPUs (AMD EPYC), summing to 25 s.", "Together these used 72 vCPU-minutes."]}}